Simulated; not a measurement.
{"formula": "Sc3Si", "space_group": "Pnma", "property": "altermagnetism and spin splitting", "method": {"name": "r²SCAN", "program": "dft", "known_error": "Its classing of a given order agreed with a second analysis for all 137 antiferromagnets in our tests, so it is as sure as the calculated order and structure."}, "notes": ["The remaining notes are on the crystal's structure and ground state.", "r²SCAN can give a metal moments that are too large, or that the real one lacks, and can choose the wrong order."], "caution": "The crystal's structure or ground state is in some doubt; see the notes after the results.", "values": {"is_altermagnet": false, "largest_spin_moment_within_a_sphere_μB": 0.34, "best_other_order_less_best_altermagnet_meV_per_magnetic_atom": -26}, "structure": {"cell": {"a": 7.218, "b": 8.44, "c": 5.744}, "sites": [["Sc", "4c", 0.0319, 0.25, 0.117], ["Sc", "8d", 0.1759, 0.0536, 0.6531], ["Si", "4c", 0.3803, 0.25, 0.9339]], "relaxed_in": "r²SCAN", "starting_structure": "a calculated one from the Alexandria database"}, "ground_state": {"method": "r²SCAN", "program": "dft", "energy_above_hull_meV_per_atom": 47, "magnetic_order": "antiferromagnetic"}, "notes_on_the_results": {"notes": ["In the calculated order, spins are parallel out to 3.33 Å, and opposed in all of the Sc1–Sc2 pairs at 3.43 Å and in all of the Sc1–Sc1 pairs at 4.45 Å. An element's sites are numbered as they come in the structure. The real crystal's pattern can be another.", "It isn't an altermagnet, since a translation takes one spin's atoms to the other's, which makes the two spins' bands the same at every k-point. Of the orders that were searched, the best altermagnet lies 26 meV per magnetic atom higher. That compares the best order of each sort on the structure and k-points of the search's rougher runs, and so leaves out what each gains by relaxing.", "The remaining notes are on the crystal's structure and ground state.", "In its magnetic order, a distortion shifts atoms by up to 0.02 Å, which is averaged out in the structure that is given."]}}